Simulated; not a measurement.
{"formula": "Ba2ZnBiP", "space_group": "P2_1/m", "property": "lattice thermal conductivity", "of": {"temperature_K": 300}, "method": {"name": "the phonons' Boltzmann equation with three-phonon, four-phonon and isotope scattering, and wave-like tunnelling between branches, on forces from r²SCAN+rVV10", "program": "The DFT code, phono3py 4.13 and FourPhonon 1.3, with our own scripts for the force constants", "known_error": "In our test of r²SCAN near 300 K on 44 crystals that are bonded in three dimensions, it lay typically 13% above single crystals' measured values and 50% above polycrystals', and one in ten was off by a factor of 2."}, "notes": ["Bi and P are ordered here on sites with like surroundings, over which a real sample may mix them at random. The conductivity is the ordered model's. Scattering by disorder is left out, so the disordered alloy's may be several times lower, above all where it mixes unlike masses.", "The conductivity is a mean over directions, for the perfect lattice as it is at 0 K, whether or not that survives to this temperature.", "The force constants were fitted to the forces in 142 randomly displaced supercells, with Born charges found by perturbation theory with r²SCAN.", "The strongest bonds set the cubic forces' share, which says little of a loosely held atom.", "The carriers' medians are weighted by the heat that each mode carries, and that of the free path needn't be the product of the other two. These medians follow whichever modes still carry the heat, so more scattering can raise them.", "The carriers' speed along a direction is only its part that way, and the figures that name no direction are of the mean.", "Branches are counted from the lowest at each wavevector.", "The phonons' mesh has 945 wavevectors, and a listed mode's share of the heat is that of all its equivalent wavevectors together. The modes nearest Γ also stand for the longer waves that the mesh misses, so their shares, and those of the lowest frequencies, depend on the mesh.", "Tunnelling between branches is in the conductivity, and is left out of the shares of the heat and of the medians.", "An element's sites are numbered in the order in which the structure lists them.", "Wavevectors q are in the reciprocal axes of the conventional cell.", "The vibrations are calculated without spin–orbit coupling, which can shift them with such heavy atoms.", "The remaining notes are on the crystal's structure and ground state.", "Without spin–orbit coupling, the gap in r²SCAN+rVV10 of a compound of Pb, Bi or Po can be far wider than the real one, as it is in PbTe and Bi₂Te₃.", "With spin–orbit coupling a gap in r²SCAN+rVV10 is usually too narrow, so it needn't be nearer the real one than the gap without."], "structure": {"cell": {"a": 7.794, "b": 4.65, "c": 9.96, "beta": 106.88}, "sites": [["Ba", "2e", 0.1984, 0.25, 0.3939], ["Ba", "2e", 0.2322, 0.25, 0.9691], ["Zn", "2e", 0.5236, 0.25, 0.7413], ["Bi", "2e", 0.6783, 0.25, 0.3029], ["P", "2e", 0.8261, 0.25, 0.8261]], "relaxed_in": "r²SCAN+rVV10", "starting_structure": "a calculated one from the Alexandria database"}, "values": {"conductivity_W_per_m_K": 1.6, "conductivity_by_axis_W_per_m_K": {"a": 0.98, "b": 2.7, "c": 1.1}, "principal_conductivities_W_per_m_K": [0.93, 1.2, 2.7], "isotopically_pure_conductivity_W_per_m_K": 1.6, "conductivity_in_100_nm_grains_W_per_m_K": 1.1, "conductivity_by_axis_within_one_100_nm_grain_W_per_m_K": {"a": 0.69, "b": 1.9, "c": 0.74}, "frequency_below_which_heat_is_carried_in_100_nm_grains_cm-1": {"50%": 40, "90%": 96}, "percent_of_heat_by_the_lowest_three_branches_in_100_nm_grains": 55, "lattice_thermal_diffusivity_mm2_per_s": 1.4, "isochoric_heat_capacity_MJ_per_m3_K": 1.16, "heat_carriers": {"median_free_path_nm": 23, "median_speed_km_per_s": 1.5, "median_lifetime_ps": 14, "percent_of_heat_capacity_that_carries_half_the_heat": 1.4}, "heat_carriers_along_the_best_direction": {"median_speed_km_per_s": 1.2, "median_lifetime_ps": 11, "percent_of_heat_capacity_that_carries_half_the_heat": 1.4}, "heat_carriers_along_the_worst_direction": {"median_speed_km_per_s": 1.0, "median_lifetime_ps": 17, "percent_of_heat_capacity_that_carries_half_the_heat": 0.55}, "frequency_below_which_heat_is_carried_cm-1": {"50%": 30, "90%": 80}, "percent_of_heat_by_frequency_cm-1": {"0 to 20": 29, "20 to 40": 34, "40 to 60": 15, "60 to 80": 11, "80 to 100": 3, "100 to 120": 1, "120 to 140": 0, "140 to 160": 0, "over 160": 5}, "percent_of_heat_by_branch": {"1": 22, "2": 22, "3": 23, "4": 3, "5": 3, "6": 2, "7 to 30": 25}, "modes_that_carry_the_most_heat": [{"branch": 3, "at": "q = (0, 1/15, 0)", "equivalent_wavevectors": 2, "frequency_cm-1": 17, "speed_km_per_s": 3.6, "lifetime_ps": 110, "percent_of_heat": 4.5}, {"branch": 2, "at": "q = (0, 1/15, 1/7)", "equivalent_wavevectors": 4, "frequency_cm-1": 13, "speed_km_per_s": 1.8, "lifetime_ps": 160, "percent_of_heat": 2.6}, {"branch": 3, "at": "q = (1/9, 1/15, 0)", "equivalent_wavevectors": 4, "frequency_cm-1": 22, "speed_km_per_s": 3.2, "lifetime_ps": 46, "percent_of_heat": 2.5}, {"branch": 3, "at": "q = (0, 0, 1/7)", "equivalent_wavevectors": 2, "frequency_cm-1": 15, "speed_km_per_s": 3.0, "lifetime_ps": 86, "percent_of_heat": 2.3}, {"branch": 1, "at": "q = (0, 1/15, 0)", "equivalent_wavevectors": 2, "frequency_cm-1": 8, "speed_km_per_s": 1.8, "lifetime_ps": 200, "percent_of_heat": 1.9}, {"branch": 2, "at": "q = (1/9, 0, 0)", "equivalent_wavevectors": 2, "frequency_cm-1": 8, "speed_km_per_s": 1.7, "lifetime_ps": 200, "percent_of_heat": 1.7}, {"branch": 3, "at": "q = (1/9, 0, −1/7)", "equivalent_wavevectors": 2, "frequency_cm-1": 16, "speed_km_per_s": 2.6, "lifetime_ps": 58, "percent_of_heat": 1.2}, {"branch": 1, "at": "q = (0, 1/15, 1/7)", "equivalent_wavevectors": 4, "frequency_cm-1": 11, "speed_km_per_s": 1.7, "lifetime_ps": 82, "percent_of_heat": 1.2}], "heat_capacity_weighted_anharmonic_linewidth_percent_of_frequency": 1.7, "cubic_forces_at_classical_thermal_displacements_percent_of_harmonic": 22, "four_phonon_percent_of_heat_carrying_phonons_scattering": 11, "tunnelling_percent_of_conductivity": 4}, "ground_state": {"method": "r²SCAN+rVV10", "program": "dft", "energy_above_hull_meV_per_atom": 5, "magnetic_order": "none"}, "notes_on_the_results": {"notes": ["The direction of the lowest principal value lies 26° from a.", "The conductivity would be 14% higher without four-phonon scattering, and 2% lower in the relaxation-time approximation.", "Our own correction for the longest sound waves, which phono3py's mesh samples poorly, gives 11% of the conductivity.", "The grains' walls are taken to scatter every phonon. The conductivity in grains includes 0.07 W/(m K) of tunnelling, which was calculated again with the walls' scattering added to the modes' widths. The values by axis within one grain include tunnelling.", "Tunnelling isn't calculated again for the mean values without four-phonon scattering and with one isotope of each element, but is held at 0.07 W/(m K).", "By the fitted force constants, the lowest optical mode at Γ is 39 cm⁻¹, moving the atoms mostly along c, with 69% of its kinetic energy on Bi and 25% on Ba (13% on Ba1 and 12% on Ba2); and the lowest mode of the waves that double the cell, at q = (0, 0, 1/2), is 21 cm⁻¹, moving the atoms mostly along a, with 41% of its kinetic energy on Bi, 38% on Ba (30% on Ba2) and 14% on Zn. Under 40 cm⁻¹ the fit can be off by tens of cm⁻¹, and can hide a weak instability. A mode can be low because its atoms are heavy, so these shares needn't show which atom is held most loosely.", "A separate calculation of its harmonic spectrum, by frozen waves, found no imaginary mode at its own wavevectors."]}, "run_times": {"this_property": ["Drawing of randomly displaced supercells: 1 s on 4 vCPUs (AMD EPYC).", "r²SCAN+rVV10 single point, 146 runs: from 6 s (40 atoms, 4 k-points) to 28 s (50 atoms, 9 k-points) on 16 vCPUs (AMD EPYC), summing to 33 min.", "r²SCAN DFPT permittivity and Born charges with their ground state (10 atoms, 120 k-points, further k-points of its own for the field's response): 2.6 min on 16 vCPUs (AMD EPYC).", "phono3py and FourPhonon, phonon Boltzmann transport with three-phonon scattering and randomly sampled four-phonon processes, after a fit of force constants to given forces (10 atoms, 945 three-phonon q-points): 6.3 min on 16 vCPUs (AMD EPYC).", "Together these used 11 vCPU-hours."]}}